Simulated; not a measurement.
{"step": "Ir(acac)(CO)2* → Ir(acac)(CO)* + CO*", "covered_by": "Si*, 12 in the cell, or 7.4 a nm²", "abbreviations": {"acac": "acetylacetonate, C5H7O2"}, "face": "Ir(111)", "about": "Part of a network of reactions for the thermal atomic layer deposition of Ir on itself. The slab was cut from the crystal at rev-vdW-DF2's lattice (a = 3.859 Å), and is 11.1 Å thick, with its lowest 67% of atoms held. In rev-vdW-DF2's tests of this slab with Cl, CO and an adatom, a finer k-mesh than the energies' moved an energy of adsorption by up to 0.02 eV (1.0%), a wider cell (where the site was the same) by 0.05 eV (2.3%), and more held layers by 0.06 eV (2.9%), where the percentages are of those energies' mean size.", "method": "Plane-wave PAW DFT in our DFT code. rev-vdW-DF2 made the structures and vibrations, from starts that learned potentials proposed, and r²SCAN+rVV10, optB88-vdW and RPBE are single points on those structures. optB88-vdW is close kin to rev-vdW-DF2, so their agreement shows little. RPBE has no dispersion, so it binds large fragments too weakly, to the slab and to each other. A star marks what is adsorbed. Energies are electronic, with no zero-point energy unless they say so. PET-MAD ran with D3 dispersion. The slab is Ir150, with its lowest 100 atoms held, in a cell of 1.61 nm² by 30 Å, with a dipole correction. Its k-mesh is 2×2 shifted for structures and 3×3 shifted for energies, which are extrapolated from a Gaussian smearing of 0.2 eV. Each energy had a search for lower electronic states. rev-vdW-DF2's also tested for a magnet, and the other methods have spin only where it found one. In a bond or a structure the slab's atoms are marked (s) and the layer's (l), and z is from the slab's highest atom under the layer alone. Atoms count as bonded within 1.22 times the sum of their covalent radii plus 0.1 Å, and hollows of different stacking aren't told apart. Wavenumbers are with the slab held still, so by the reduced mass the stretch of a bond to one of its atoms is too low, by up to about half where that atom is much the lighter. The layer is held still too, so the stretch of a heavy atom's bond to one of its light atoms can be several times too low. The layer serves as the surface. Its atoms stay near their places in the lowest arrangement found in which all touch the slab, and none of the slab's moves by over about 1.8 Å. Each energy is taken against that layer alone. Whatever the equation names is added to the whole layer. Whether such a layer would form, or last at a process's temperature, isn't tested here. Each reactant and product is at its lowest found, in a cell of its own with the whole layer.", "the_layer_alone_in_rev-vdW-DF2": {"copies_by_their_bonds": {"Si to 3 Ir": 12}, "contacts_of_bonding_length_between_copies": {"Si–Si": 10}}, "search": "The learned potential PET-MAD began 18 scans and 40 guesses with the bonds half made, and refined the lowest. DFT tried 3 of its lowest paths, and a lower one may exist. Moves between sites are taken to be faster than the step.", "known_errors": ["Against 15 barriers of small molecules on Ru, Rh, Ir and NiAl, derived from measurements (three are those of functionals that match molecular beams, one of them RPBE), the mean absolute error was 0.41 eV (46% of the mean size) in rev-vdW-DF2, 0.50 (55%) in r²SCAN+rVV10, 0.35 (39%) in optB88-vdW and 0.16 (18%) in RPBE. On average rev-vdW-DF2 put the 7 from the gas 0.56 eV (77%) too low, the 5 splittings on the surface 0.29 eV (31%) too low and the 3 recombinations 0.28 eV (22%) too high. In rev-vdW-DF2, 29 differences between them of over 0.2 eV (0.87 on average) were 58% off, and 86% had the right sign. So rev-vdW-DF2 missed our pass mark (0.2 eV and 25%, with differences under 50% off and 85% right in sign). RPBE met it. Trends between faces are barely tested. No measured case had a halogen, a precursor or a large ligand, or was on Mo or a silicide.", "In all 26 whole reactions that were checked against tabulated enthalpies (of metal halides, carbonyls and RuO₄), all four methods put the way from the gaseous precursor to the film too far uphill, by a mean 1.6 to 1.9 eV a molecule (47% to 57% of the mean size). Their spread doesn't show this error, and how it's shared among the steps is unknown.", "That check is of clean faces. Among spectators only two values were checked, water's binding among O on Ru and CO's barrier to burning among O on Rh (with 0.44 of a layer, against the measured 0.5), and the mean absolute error was 0.18 eV (20% of the mean size) in rev-vdW-DF2, 0.33 (37%) in r²SCAN+rVV10, 0.18 (21%) in optB88-vdW and 0.27 (30%) in RPBE. These are too few for a pass.", "A lower arrangement may exist. A fragment that is no step's reactant has seldom had such a start.", "Of 161 random states and tops on covered faces, a search twice as long from another seed found one lower by over 0.1 eV for 29 (18%), by 1.12 eV at most, and only a higher one for 25. It found one for 1 of the 2 that had none.", "In 14 random cases with no spin in the narrower cells, VASP's r²SCAN+rVV10 gave the saddles' heights over their two ends within 0.008 eV of this program's on average (1.0% of their mean size), and 0.04 eV at worst."], "outcome": "On the lowest proposed path DFT couldn't converge this step's saddle, so the barrier is only an estimate, which may be too high or too low. The top is no stationary point: DFT relaxed it with its reacting coordinates held where PET-MAD's path was highest, and with springs on any other bond within the adsorbate that was about to part. ", "top_above_the_reactants_eV": {"clean": {"rev-vdW-DF2": 0.42, "r²SCAN+rVV10": 0.35, "optB88-vdW": 0.45, "RPBE": 0.79}}, "top_above_the_free_molecule_eV": {"clean": {"rev-vdW-DF2": -2.57, "r²SCAN+rVV10": -3.22, "optB88-vdW": -2.55, "RPBE": -0.18}}, "in_rev-vdW-DF2": {"apart": {"Ir(acac)(CO)2*": "Ir to 2 Si; C to 1 Si (×2)"}, "at_the_top": {"bonds_to_the_slab_Å": {"Ir1–Si(l)": [2.32, 2.37], "C6–Si(l)": [2.07], "C8–Si(l)": [1.96]}, "own_bonds_Å": {"C2–C6": 1.53, "Ir1–O7": 2.03, "C6–O7": 1.38, "C6–C8": 1.55, "C8–C10": 1.48, "C10–C11": 1.5, "Ir1–O15": 2.23, "C10–O15": 1.25, "Ir1–C16": 1.85, "C16–O17": 1.16, "C18–O19": 1.14}, "bader_charge_e": -1.79, "bader_charges_e": {"Ir1": -0.08, "C2": 0.02, "C6": 0.15, "O7": -1.05, "C8": -0.59, "C10": 0.85, "C11": 0.0, "O15": -1.08, "C16": 0.93, "O17": -1.11, "C18": 1.1, "O19": -1.15}, "work_function_eV": {"the_layer_alone": 5.2, "with_it": 4.53}, "wavenumbers_cm-1": "23 41 49 57 62 69 72 89 91 108 122 140 142 145 173 198 217 244 258 270 359 376 481 519 525 539 554 565 649 684 786 893 924 963 986 1013 1038 1088 1103 1172 1296 1339 1347 1403 1413 1419 1436 1550 1996 2086 2924 2931 2939 2987 2995 3018 3063"}}, "run_times": ["a search for a fragment's layers with the learned potential PET-MAD (179 atoms): 1,794 s on 16 vCPUs (AMD EPYC).", "anneals by molecular dynamics, and relaxations with a learned potential, and not DFT (162 atoms): 103 s on one shared H100.", "relaxations with a learned potential, and not DFT (162 atoms): 1 s on one shared H100.", "rev-vdW-DF2 relaxation of a slab in our DFT code, 4 runs (162 atoms): 174 to 242 s each on 16 vCPUs (AMD EPYC, Intel Xeon).", "a run of our DFT code that needed more memory, 3 runs (162 to 181 atoms): 248 to 461 s each on 16 vCPUs (AMD EPYC, Intel Xeon).", "rev-vdW-DF2 single point on a slab in our DFT code, with a search for lower electronic states, 3 runs (162 to 181 atoms): 625 to 1,808 s each on 32 vCPUs (AMD EPYC, Intel Xeon).", "a search for a fragment's poses with the learned potential PET-MAD (181 atoms): 5,203 s on 16 vCPUs (AMD EPYC).", "a search for a step's saddles with the learned potential PET-MAD (181 atoms): 4,478 s on 16 vCPUs (Intel Xeon).", "rev-vdW-DF2 search for a saddle and its ends in our DFT code, with the learned potential PET-MAD choosing the steps (181 atoms): 16,316 s on 16 vCPUs (Intel Xeon).", "r²SCAN+rVV10 single point on a slab in our DFT code, with a search for lower electronic states, 2 runs (162 to 181 atoms): 712 to 865 s each on 16 vCPUs (AMD EPYC).", "optB88-vdW single point on a slab in our DFT code, with a search for lower electronic states, 2 runs (162 to 181 atoms): 249 to 787 s each on 16 vCPUs (AMD EPYC, Intel Xeon).", "RPBE single point on a slab in our DFT code, with a search for lower electronic states, 2 runs (162 to 181 atoms): 132 to 276 s each on 16 vCPUs (AMD EPYC, Intel Xeon).", "rev-vdW-DF2 single point on a slab in our DFT code, with a search for lower electronic states (162 atoms): 105 s on 16 vCPUs (AMD EPYC).", "rev-vdW-DF2 force constants of an adsorbate by finite differences in our DFT code, 4 runs (181 atoms): 2,551 to 7,640 s each on 16 vCPUs (AMD EPYC, Intel Xeon)."]}